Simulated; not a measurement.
{"property": "adsorption energy", "adsorbate": "H", "adsorbate_name": "hydrogen atom", "adsorbate_formula": "H", "surface": "bare bixbyite In₂O₃(111)", "series": ["Adsorption of single atoms on bare bixbyite In₂O₃(111), changing the element", "Adsorption of H on bare oxides, changing the oxide", "Adsorption of H on bixbyite In₂O₃(111), changing how the surface is ended"], "definition": "The energy of the slab with one adsorbate, less those of the relaxed clean slab and the free adsorbate, so that a negative one means binding. It has no zero-point, thermal or spin–orbit term.", "method": "Plane-wave PAW DFT, with a dipole correction and Gaussian smearing of 0.01 eV, extrapolated to none. r²SCAN+rVV10 relaxed the slabs at a cutoff of 570 eV with the Γ point. rev-vdW-DF2, RPBE-D3 and HSE06-D3 are self-consistent single points on those structures, at 510 eV. D3 is the dftd3 library's, with zero damping for RPBE and Becke–Johnson damping for HSE06. The free adsorbate is in a box, at Γ. The DFT code's cutoffs are the middle of a smooth edge, and its single points have its search for lower electronic states. Its runs with the adsorbate are spin-polarised, with the total moment held. This state may have a partly filled band, so it and the clean slab also had single points with a Γ-centred 3×3 mesh, with a free moment, which ended at 0.5 μB. Those raise its energy in r²SCAN+rVV10 by 0.30 eV (8% of the first value), and give the values here. A rise from filling a band belongs to this coverage, and would be smaller for a more dilute adsorbate. The structures were relaxed on the first mesh, from which the levels, moments and other properties come too.", "slab": "The slab was cut from the bulk crystal, with 3 trilayers, of which the lowest is held. Its back is bare and relaxed. Its cell has 72 O and 48 In, and one adsorbate on one side, which is 0.56 per nm².", "search": "The learned potential PET-MAD with D3 proposed poses from 64 starts and 8 further moves. DFT took a few steps in 10 trials, and went on to relax 1. The search didn't look for reactions with the surface or for sites beneath it, which may lie lower. Starts were put in contact, so a barrier may lie between the gas and a structure here.", "known_errors": "Against 25 measured energies of small molecules on bare MgO, TiO₂ and ZnO, r²SCAN+rVV10 passed our check. It missed them by 0.12 eV on average (20% of their mean), always binding too strongly, and changes between like cases by 0.08 eV (23%). The other methods' errors in the energies were 9% in rev-vdW-DF2, 17% in RPBE-D3, 24% in HSE06-D3 and 19% in ωB97M-V. None of those adsorbates was a radical or a reactive fragment, so this case counts as unchecked. In 76 adsorptions of molecules on silicon and, less often, its oxide and nitride, mostly weak ones, the mean differences from our values corrected to CCSD(T) were 8% (0.05 eV) for r²SCAN+rVV10, 10% for rev-vdW-DF2, 12% for ωB97M-V, 15% for RPBE-D3 and 17% for HSE06-D3. In 70 random cases, two searches that were at least as thorough as this one differed by over 0.05 eV in five (by up to 1.2 eV, or about 50%), and in a sixth only one of them found a minimum with the molecule whole. So a lower structure is missed in a few per cent or more. In 25 cases, 1.3 to 2 times the area moved the energy by 0.02 eV on average (1%), and 0.19 at most. In 27 cases on nine crystalline faces, a slab half as thick again moved it by 0.01 eV on average (1%) and 0.08 at most, but on rutile TiO₂(110) the thickness moved it by up to 0.3 eV (12%).", "doubts": ["Some of these results are doubtful; see the notes after them."], "adsorption_energy_eV": {"r²SCAN+rVV10": -3.54, "rev-vdW-DF2": -3.77, "RPBE-D3": -3.46, "HSE06-D3": null}, "why_null": {"HSE06-D3": "It was run only on the first mesh, which is too coarse for this state."}, "agreement": "The 3 functionals agree on the sign. They span 0.31 eV, or 9% of r²SCAN+rVV10's value.", "the_same_from_half_of_H2_eV": {"r²SCAN+rVV10": -1.2, "rev-vdW-DF2": -1.34, "RPBE-D3": -1.18, "HSE06-D3": null}, "energy_from_the_free_adsorbate_on_the_first_mesh_which_is_too_coarse_eV": {"r²SCAN+rVV10": -3.83, "rev-vdW-DF2": -4.07, "RPBE-D3": -3.76, "HSE06-D3": -3.73}, "in_r²SCAN+rVV10": {"geometry": {"about": "A bond here is a distance within 0.4 Å of the sum of two covalent radii, or 0.3 Å with H.", "binding": "It is bonded to 1 O of the surface.", "bonds_to_the_surface": {"adsorbate H to surface O (which had bonds to 3 In)": {"ang": [0.96], "bond_index_ICOBI": [0.82]}}, "height_of_its_lowest_H_over_the_outermost_O_ang": 1.05, "largest_move_in_the_slab_but_for_H_ang": {"In": 0.16}, "shortest_distance_to_its_periodic_images_ang": 14.32}, "parts_of_the_energy_on_the_first_mesh_eV": {"straining_the_slab": 0.82, "joining_the_two_in_those_shapes": -4.65}, "rVV10's_term_within_the_whole_eV": -0.06, "bader_charges_e": {"net_on_the_adsorbate's_atoms": 0.58, "at_its_closest_bonds_before_and_after": {"surface O (which had bonds to 3 In)": [-1.24, -1.26]}}, "shift_of_the_vacuum_level_on_adsorption_eV": -0.54, "moments_muB": {"free_adsorbate": 1.0, "clean_slab": 0.0, "slab_with_the_adsorbate": 1.0, "of_which_on_the_adsorbate_by_hirshfeld": 0.0, "largest_on_an_atom_of_the_slab": {"In": 0.03}}, "vibrations": {"about": "Harmonic and unscaled. The slab is fixed. Modes against the surface are rough, and those under 100 cm⁻¹ aren't listed.", "adsorbed_per_cm": [3685, 650, 585], "change_of_zero_point_energy_on_adsorption_eV": 0.31}, "structure": {"about": "In Å, from the slab's nearest atom, with z along the outward normal.", "cell_ang": [[14.324, 0.0, 0.0], [-7.162, 12.405, 0.0], [0.0, 0.0, 25.0]], "adsorbate": ["H 0.00 0.06 0.96"], "nearest_atoms_of_the_slab": ["O 0.00 0.00 0.00", "In -1.76 1.11 -1.01", "In -0.23 -1.93 -1.16", "In 1.75 0.97 -1.30", "O 1.59 -1.17 -1.91", "O -1.62 3.05 -0.13", "O -3.43 0.13 -0.12", "O -0.03 1.91 -2.15", "O -1.66 -0.76 -2.16", "O 1.97 2.90 -0.46", "O -1.91 -3.01 -0.47"]}}, "orbital_levels_from_the_vacuum_eV": {"about": "A thin slab's edges differ from a thick crystal's, and may be those of either face. An empty level within 1.2 eV of the vacuum is left out.", "r²SCAN+rVV10": {"clean_slab_over_the_whole_zone": {"highest_filled": -6.5, "lowest_empty": -5.09}, "free_adsorbate": {"highest_filled": -7.98}, "with_the_adsorbate_on_the_mesh": {"highest_filled": -4.78, "lowest_empty": -4.74, "shares_of_those_on_the_adsorbate": [0.0, 0.0]}}, "HSE06": {"clean_slab_over_the_whole_zone": {"highest_filled": -7.18, "lowest_empty": -4.79}, "free_adsorbate": {"highest_filled": -8.71}, "with_the_adsorbate_on_the_mesh": {"highest_filled": -4.59, "lowest_empty": -4.44, "shares_of_those_on_the_adsorbate": [0.0, 0.0]}}}, "notes_on_the_results": {"doubts": ["In HSE06, the DFT code gave the warning gap_may_close for the slab with the adsorbate.", "Its unpaired spin is spread over the slab in r²SCAN+rVV10. A self-trapped state, which could be lower, above all in a hybrid, wasn't searched for.", "With the adsorbate the slab has little or no gap in r²SCAN+rVV10, so the energy may depend more than usual on the cell, the mesh and the functional."]}, "runs_below": "They are those on the slab with its adsorbate, and any that ran out of memory. The references' had like inputs, and are left out with their warnings. The first steps were stopped after six on purpose, which the DFT code can call a failure.", "run_times": ["search for poses with the learned potential PET-MAD-S 1.6.0 and D3 (121 atoms): 407 s on 16 vCPUs (AMD EPYC).", "r²SCAN+rVV10 first steps from several poses in the DFT code, 3 runs (121 atoms): 210 to 419 s each on 8 vCPUs (AMD EPYC).", "run in the DFT code that needed more memory: 136 s on 8 vCPUs (AMD EPYC).", "r²SCAN+rVV10 forces at displaced structures, for vibrations, in the DFT code (121 atoms): 159 s on 16 vCPUs (AMD EPYC).", "r²SCAN+rVV10 single point (121 atoms): 313 s on 8 vCPUs (AMD EPYC).", "rev-vdW-DF2 and RPBE single points (121 atoms): 132 s on 8 vCPUs (AMD EPYC).", "HSE06 single point (121 atoms): 28 s on one H100.", "r²SCAN+rVV10 single point (121 atoms): 283 s on 32 vCPUs (AMD EPYC).", "rev-vdW-DF2 single point (121 atoms): 144 s on 32 vCPUs (AMD EPYC).", "RPBE single point (121 atoms): 179 s on 32 vCPUs (AMD EPYC)."]}